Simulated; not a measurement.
{"formula": "AuBi", "space_group": "Cmcm", "property": "optical response and colour of a metal", "method": {"name": "r²SCAN", "program": "dft", "known_error": "In our tests on 21 metals, its reflectance near 633 nm missed the measured one by 4 percentage points in the median, but by 19 to 28 in copper, TiN and AuAl₂, and in an earlier test by 38 in VN."}, "notes": ["The spectrum is that of independent particles, without local fields or spin–orbit coupling. The free electrons' damping isn't calculated, but taken as 0.1 eV. The transitions between bands are smeared by 0.1 eV, and their lifetimes, which would smooth peaks and dips, are left out.", "A reflectance is a flat surface's at normal incidence, and the colour is that of its mirror reflection in daylight. They and ε are means over polarisations. The film is free-standing and has that mean ε, and the sunlight is AM1.5G. The sphere is far smaller than the wavelength, and a value for a range is a mean over photon energy. The dip is the lowest clear local minimum from 390 to 750 nm, and its place is only rough.", "r²SCAN puts the filled d bands of Au too high, so any transitions from them begin too low, in a true metal by some tenths of an eV.", "The lowest plasmon is taken as the first energy at which ε₁ rises through zero with an ε₂ under 2, or under 5 if that zero is sharp. The strongest peak of energy loss can lie far higher. Over 8 eV ε₁ often grazes zero, so the plasmon can be many eV wide, and another zero could have counted. Its energy hasn't been tested against measurement."], "structure": {"cell": {"a": 4.195, "b": 10.963, "c": 4.23}, "sites": [["Au", "4c", 0, 0.0915, 0.25], ["Bi", "4c", 0, 0.3577, 0.25]], "relaxed_in": "r²SCAN", "starting_structure": "a calculated one from the Alexandria database"}, "values": {"unscreened_plasma_energy_of_free_electrons_eV": 7.7, "least_unscreened_plasma_energy_over_polarisations_eV": 7.11, "polarisation_of_plasmon_and_onset": "along a", "lowest_plasmon_eV": 10.24, "interband_onset_eV": null, "reflectance_percent": {"450 nm": 63, "550 nm": 67, "633 nm": 69, "650 nm": 70}, "permittivity_at_633_nm": {"ε1": -14, "ε2": 22}, "dip_in_reflectance": {"wavelength_nm": 490, "reflectance_percent": 62}, "interband_ε2": {"0.5 eV": 61, "0.75 eV": 44, "1 eV": 29, "1.25 eV": 24, "1.5 eV": 28, "2 eV": 21, "3 eV": 15, "5 eV": 4.7}, "plasmonic_quality_−ε1/ε2_at_633_nm": 0.65, "colour_CIELAB": {"L*": 85, "a*": 1, "b*": 3, "C*": 3}, "sunlight_absorbed_by_an_opaque_piece_percent": 27, "daylight_through_a_10_nm_film_percent": 20, "width_of_hyperbolic_range_eV": 0.0, "absorption_of_a_small_sphere_in_water_um2_per_um3": {"400 to 700 nm": 13, "700 to 1350 nm": 3.4}, "mean_interband_ε2_from_800_to_2500_nm": 35}, "ground_state": {"method": "r²SCAN", "program": "dft", "energy_above_hull_meV_per_atom": 12, "magnetic_order": "none"}, "notes_on_the_results": {"notes": ["The free electrons' plasma energy is 7.70 eV (8.1 along a, 7.1 along b and 7.8 along c). The plasmon is given for light polarised along a, where the crystal conducts best. With the transitions between bands, the lowest plasmon lies at 10.24 eV, where that polarisation's ε₁ rises through zero and ε₂, with the free electrons' part, is 1.3.", "For light polarised along a, the ε₂ of the transitions between bands is already over 1 at 0.3 eV, the lowest energy that is looked at, so no onset is given. A clear window, in which it stays under 1 just above the plasmon, is looked for only where the plasmon lies under 5 eV.", "At 633 nm, depending on the polarisation, it reflects 70% along a, 71% along b and 68% along c, a contrast of 2 points by the unrounded values.", "The absorption of a small sphere of it in water has no strong, clear peak between 0.5 and 5 eV, but rises to 103 μm² per μm³ by 5 eV. The sphere's plasmon needs ε₁ near −3.5 and a small ε₂.", "The remaining notes are on the crystal's structure and ground state.", "The crystal lies 12 meV per atom above another structure of this formula, one from Alexandria in space group P6_3/mmc."]}, "run_times": {"this_property": ["r²SCAN single point with independent-particle optics (4 atoms, 672 k-points, 336-point k-mesh for the optics, 64 bands, k·p interpolation between the k-points): 50 s on 4 vCPUs (AMD EPYC)."]}}